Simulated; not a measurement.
{"formula": "CsLuGeSe3", "space_group": "P2_1/m", "property": "refractive index and optical absorption", "method": {"name": "r²SCAN+rVV10 by independent particles, moved to HSE06's gap, without excitons, local fields, phonons or spin–orbit coupling", "program": "dft", "known_error": "In our tests on 54 crystals with direct gaps over 1.2 eV, it missed the refractive index measured below the gap by 3% on average, while Abbe numbers were about a quarter too high, and absorption near the edge was often only half the measured."}, "notes": ["The onsets share the error of HSE06's gap. In our tests on 150 semiconductors to which it gave 1 to 4 eV, HSE06 missed the measured gap by 0.3 eV on average, and was up to about 1 eV too narrow in ionic ones.", "The remaining notes are on the crystal's structure and ground state.", "The gap in r²SCAN+rVV10 is typically 20 to 30% too narrow, by our tests."], "values": {"refractive_index_at_long_wavelengths": 2.59, "electronic_permittivity": 6.73, "refractive_index_at_589_nm": 3.1, "refractive_index_at_589_nm_by_polarisation": {"at 17° from c": 2.53, "at 40° from a": 2.65, "along b": 3.92}, "birefringence_at_long_wavelengths": 0.464, "birefringence_at_589_nm": 1.385, "abbe_number": null, "onset_of_direct_absorption_at_1_per_μm_eV": 1.69, "onset_above_band_gap_eV": 0.15, "onset_of_direct_absorption_at_10_per_μm_eV": 2.27, "direct_absorption_at_589_nm_per_μm": 2.4, "efficiency_of_an_ideal_solar_cell_0.5_μm_thick_by_direct_absorption_percent": 25.3}, "structure": {"cell": {"a": 9.043, "b": 3.983, "c": 11.304, "beta": 113.27}, "sites": [["Cs", "2e", 0.228, 0.25, 0.2746], ["Lu", "2e", 0.6283, 0.25, 0.1552], ["Ge", "2e", 0.1262, 0.25, 0.5576], ["Se", "2e", 0.1303, 0.25, 0.7748], ["Se", "2e", 0.6031, 0.25, 0.9036], ["Se", "2e", 0.6736, 0.25, 0.4181]], "relaxed_in": "r²SCAN+rVV10", "starting_structure": "a calculated one from the Open Quantum Materials Database"}, "ground_state": {"method": "r²SCAN+rVV10", "program": "dft", "energy_above_hull_meV_per_atom": 15, "magnetic_order": "none"}, "notes_on_the_results": {"notes": ["Every transition is moved up by 0.34 eV, which makes the least direct gap 1.61 eV, as in HSE06. The band gap in HSE06 is 1.54 eV, and without phonons nothing is absorbed between the two.", "The transition across r²SCAN+rVV10's least direct gap, at Γ, is weak: its Kane energy 2|p|²/m is 0.37 eV, as a mean over polarisations. The first transition at that point whose mean Kane energy is 1 eV or more lies 1.07 eV higher.", "Some polarisation reaches 1 per μm at 1.62 eV, and at 2.75 eV all of them do, a spread of 1.13 eV. The first polarisation lies nearly perpendicular to the bc plane and the last along c, 85° apart.", "Up to 9 eV, the mean ε₂, smoothed by 0.1 eV, has peaks of 5.7 at 2.4 eV, 9.6 at 4.0 eV and 7.9 at 6.5 eV.", "Light of 589 nm lies above the direct gap, so the index there is the real part of a complex one, which we haven't tested and which can change fast with the wavelength. The mean index doesn't rise from 656 nm to 486, where it is 2.93 and 2.62, so it has no Abbe number.", "Sunlight (AM1.5G) offers 27.7 mA/cm² above the band gap of 1.54 eV, of which a film 500 nm thick on a mirror, with no reflection at its front, absorbs 22.3 by direct transitions. With only the radiative loss of a perfect absorber with that gap, a film's efficiency would be 25.3%."]}, "run_times": {"this_property": ["HSE06 single point with band energies (12 atoms, 48 k-points, bands at 3 k-points): 38 s on 32 vCPUs (Intel Xeon).", "r²SCAN+rVV10 single point with independent-particle optics (12 atoms, 48 k-points, 172 bands, k·p interpolation between the k-points): 1.7 min on 4 vCPUs (Intel Xeon).", "r²SCAN+rVV10 single point with independent-particle optics (12 atoms, 48 k-points, 1 k-point for the optics, 30 empty bands): 52 s on 4 vCPUs (Intel Xeon).", "Together these used 31 vCPU-minutes."]}}